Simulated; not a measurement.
{"formula": "TaPd2Au", "space_group": "Pmmm", "property": "relaxed structure and formation energy", "method": {"name": "r²SCAN", "program": "our DFT code", "known_error": "On alloys and other crystals with few anions or none in our tests, it missed measured formation enthalpies by 0.05 eV per atom and volumes by 1.5% on average. Its competing phases and elements may have used any of our builds. Put on one zero, their energies agreed within 0.13 meV per atom in nine of ten, but about one magnetic run in fifty ended in another state."}, "notes": ["A learned potential took the relaxation's first steps, and DFT finished it. No distortion of lower symmetry was looked for, except any that an order of spins or orbitals brings, so the crystal may be unstable against one.", "The values with spin–orbit coupling rest on a further run, with no atom moved. All the others leave it out.", "The hull is built from a list of measured and predicted phases of these elements, in the same method. Most of those were relaxed by a learned potential and then loosely by DFT, which in a few left the potential's cell as it was.", "In our tests the cohesive energies of 22 transition metals missed by 0.4 eV per atom on average, and a compound carries its elements' errors in proportion.", "The states at the Fermi level are averaged over about 0.1 eV.", "The formation energy is relative to bcc Ta, fcc Pd (ferromagnetic in r²SCAN, unlike the real metal; the moments lower that metal by about 10 meV per Pd atom) and fcc Au.", "Our list of phases has no other structure of this formula, so none was compared."], "structure": {"cell": {"a": 2.883, "b": 3.892, "c": 5.706}, "sites": [["Ta", "1a", 0, 0, 0], ["Pd", "2t", 0.5, 0.5, 0.2421], ["Au", "1c", 0, 0, 0.5]], "relaxed_in": "r²SCAN", "before_relaxation": {"source": "a calculated one from the Alexandria database", "space_group": "Pmmm", "cell": {"a": 2.914, "b": 3.919, "c": 5.75}, "sites": [["Ta", "1a", 0, 0, 0], ["Pd", "2t", 0.5, 0.5, 0.2413], ["Au", "1c", 0, 0, 0.5]]}}, "values": {"formation_energy_eV_per_atom": -0.301, "energy_above_hull_meV_per_atom": 78, "cohesive_energy_eV_per_atom": 5.2, "band_gap_eV": 0.0, "states_at_fermi_level_per_eV_per_atom": 0.53, "unenhanced_sommerfeld_coefficient_mJ_per_K2_per_mol_of_atoms": 1.24, "density_g_per_cm3": 15.32, "volume_Å3_per_atom": 16.0, "magnetic_order": "none", "formation_energy_with_spin_orbit_eV_per_atom": -0.31, "band_gap_with_spin_orbit_eV": 0.0, "states_at_fermi_level_with_spin_orbit_per_eV_per_atom": 0.54, "dimensions_of_bonding": 3, "is_polar": false, "nearest_neighbours_Å": {"Pd–Pd": 2.76, "Ta–Pd": 2.79, "Pd–Au": 2.83}, "neighbours": {"Ta": "8 Pd at 2.79 Å, 2 Au at 2.85 Å and 2 Ta at 2.88 Å [cuboctahedron]", "Pd": "4 Pd (1 at 2.76, 2 at 2.88 and 1 at 2.94 Å), 4 Ta at 2.79 Å and 4 Au at 2.83 Å [cuboctahedron]", "Au": "8 Pd at 2.83 Å, 2 Ta at 2.85 Å and 2 Au at 2.88 Å [cuboctahedron]"}, "lowest_mixture_of_other_formulas": [{"formula": "TaPd2Au2", "space_group": "C2/m", "share_of_atoms": 0.417, "formation_energy_eV_per_atom": -0.331, "structure_is_from": "Alexandria"}, {"formula": "TaPd3", "space_group": "I4/mmm", "share_of_atoms": 0.333, "formation_energy_eV_per_atom": -0.481, "structure_is_from": "the Materials Project"}, {"formula": "TaPdAu", "space_group": "Imm2", "share_of_atoms": 0.25, "formation_energy_eV_per_atom": -0.322, "structure_is_from": "Alexandria"}], "energy_above_that_mixture_meV_per_atom": 78}, "repeats": [{"of": "relaxation and ground state", "report": ["VASP relaxed TaPd₂Au again in r²SCAN, from our DFT code's structure but with its own starting spins, with VASP's own PAW files and energies of the elements. Our DFT code's values are in brackets.", "It has space group Pmmm, with a = 2.882 Å (2.883 Å), b = 3.892 Å (3.892 Å), c = 5.708 Å (5.706 Å), and no atom shifted by more than 0.001 Å within the cell.", "Formation energy: −0.299 eV per atom (−0.301).", "Volume: 16.00 Å³ per atom (16.00).", "Gap: 0.00 eV (0.00)."], "run_times": {"this_calculation": ["The learned potential PET-OMat, finite-difference Hessian to precondition DFT's relaxation, 2 runs (4 atoms): 9 s each on 4 vCPUs (AMD EPYC)."]}}], "notes_on_the_results": {"notes": ["No lower state came from starting with parallel or opposed spins."]}, "run_times": {"relaxation_and_ground_state": ["The learned potential PET-MAD, first guess at the structure, which DFT may not use (4 atoms): 13 s on 4 vCPUs (AMD EPYC).", "Our DFT code, r²SCAN single point, 15 runs: from 5 s (4 atoms, 500 k-points, light settings) to 18 s (8 atoms, 252 k-points, spin-polarised, light settings) on 4 vCPUs (AMD EPYC), summing to 2.7 min.", "Our DFT code, r²SCAN relaxation (4 atoms, 600 k-points, 6 steps): 15 s on 4 vCPUs (AMD EPYC).", "Our DFT code, r²SCAN relaxation (4 atoms, 3,072 k-points, 5 steps): 18 s on 16 vCPUs (AMD EPYC).", "Our DFT code, r²SCAN single point with band energies (4 atoms, 700 k-points, bands at 507 k-points): 14 s on 4 vCPUs (AMD EPYC).", "Our DFT code, r²SCAN single point with density of states (4 atoms, 2,000 k-points): 22 s on 4 vCPUs (AMD EPYC).", "Our DFT code, r²SCAN+SOC single point with density of states (4 atoms, 2,000 k-points): 24 s on 16 vCPUs (AMD EPYC).", "Together these used 26 vCPU-minutes."]}}